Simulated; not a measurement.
{"formula": "Sc2Ni2In", "space_group": "Cmmm", "property": "plasma frequency and Fermi velocity", "method": {"name": "r²SCAN", "program": "The DFT code and BoltzTraP2 26.3.1", "known_error": "In our tests on 28 metals, its plasma frequencies missed the measured ones by 13% in the median and were mostly too high, most of all in the magnets Fe and FeSn, at 1.7 and 2.6 times the measured."}, "notes": ["BoltzTraP2 interpolated the bands from 1050 irreducible k-points. The sums over the Fermi surface are at 300 K, without spin–orbit coupling. The plasma frequency is Drude's, unscreened. All electrons are taken to have one mean free path λ, which isn't calculated. Correlations that make electrons heavier are left out."], "structure": {"cell": {"a": 3.732, "b": 13.802, "c": 3.372}, "sites": [["Sc", "4i", 0, 0.1404, 0], ["Ni", "4j", 0, 0.3039, 0.5], ["In", "2c", 0.5, 0, 0.5]], "relaxed_in": "r²SCAN", "starting_structure": "a calculated one from the Open Quantum Materials Database"}, "values": {"plasma_frequency_eV": 4.55, "rms_fermi_velocity_1e5_m_per_s": 4.82, "resistivity_times_mean_free_path_1e-16_ohm_m2": 12.6, "lowest_plasma_frequency_eV": 2.69, "highest_plasma_frequency_eV": 5.34, "resistivity_times_mean_free_path_along_best_axis_1e-16_ohm_m2": 9.36, "resistivity_times_mean_free_path_along_worst_axis_1e-16_ohm_m2": 25.7}, "ground_state": {"method": "r²SCAN", "program": "dft", "energy_above_hull_meV_per_atom": 6, "magnetic_order": "none"}, "notes_on_the_results": {"notes": ["The plasma frequency is 5.34 eV along a, 5.13 along c and 2.69 along b, with a root mean square of 4.55. On their own k-mesh, these sums have 0.59 states per eV and atom at the Fermi level.", "The resistivity times λ is 9.36 × 10⁻¹⁶ Ω m² along a, 10.8 along c and 25.7 along b, with a harmonic mean of 12.6."]}, "run_times": {"this_property": ["r²SCAN single point with band energies, 4 runs (5 atoms, 512 k-points): from 16 s (bands at 162 k-points) to 24 s (bands at 320 k-points) on 4 vCPUs (AMD EPYC), summing to 79 s.", "r²SCAN single point with band energies (5 atoms, 512 k-points, bands at 1,050 k-points): 10 s on 16 vCPUs (AMD EPYC).", "BoltzTraP2, band interpolation and Boltzmann transport, 3 runs (5 atoms, 6 bands): from 5 s (162 irreducible k-points) to 10 s (1,050 irreducible k-points) on 4 vCPUs (AMD EPYC), summing to 20 s.", "Together these used 9.3 vCPU-minutes."]}}